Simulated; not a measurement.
{"formula": "Ni7GeSb2P2", "space_group": "I4/mmm", "property": "Mössbauer parameters", "of": {"nucleus": "121Sb"}, "method": {"name": "r²SCAN", "program": "dft", "known_error": "In our tests its isomer shifts missed 16 measured ones by 0.5 mm/s on average, and its quadrupole couplings missed 83 measured ones of various elements, three of them Sb's, by 10% in the median."}, "notes": ["The parameters are for atoms at rest. Velocities are for the γ ray of 37.13 keV. The coupling is eQVzz, for the ground level's tabulated quadrupole moment Q of −543 mb (Stone, IAEA, INDC(NDS)-0833, 2021).", "The isomer shift is against InSb, from the density at the nucleus by a straight line that is fitted to the measured shifts of 16 sites. In our tests that line put InSb itself at +0.47 mm/s, and not at zero. How well it ranks similar crystals hasn't been tested.", "Spin–orbit coupling is left out, which can move the gradients at and beside Sb. In our tests it moved some heavy elements' by next to nothing, and Bi's in Bi₂Se₃ by over half."], "structure": {"cell": {"a": 3.573, "c": 27.168}, "sites": [["Ni", "2a", 0, 0, 0], ["Ni", "4e", 0, 0, 0.1925], ["Ni", "8g", 0, 0.5, 0.0654], ["Ge", "2b", 0, 0, 0.5], ["Sb", "4e", 0, 0, 0.2892], ["P", "4e", 0, 0, 0.1124]], "relaxed_in": "r²SCAN", "starting_structure": "a calculated one from the Alexandria database"}, "values": {"sites": {"Sb": {"isomer_shift_mm_per_s": -0.69, "quadrupole_coupling_mm_per_s": -2.03, "Vzz_1e21_V_per_m2": 4.64, "asymmetry": 0, "Vzz_axis": "along c (towards a neighbouring Ni)"}}}, "ground_state": {"method": "r²SCAN", "program": "dft", "energy_above_hull_meV_per_atom": 87, "magnetic_order": "none"}, "notes_on_the_results": {"notes": ["By Löwdin's projections, Sb's valence shell holds 1.76 s and 3.34 p electrons, of which the p orbital along the axis of Vzz holds 1.08 electrons, and the two across it 1.13 each on average. These counts move charge from anions to cations, so they compare only between sites with like neighbours, and to about 0.03 electron. In our tests an imbalance of under 0.2 electron followed the gradient poorly. In a few test crystals an s electron was worth about −19 mm/s of shift, and a p electron +1."]}, "run_times": {"this_property": ["r²SCAN single point with electric field gradients (12 atoms, 1,323 k-points): 28 s on 16 vCPUs (Intel Xeon).", "r²SCAN single point with electric field gradients (12 atoms, 512 k-points): 59 s on 4 vCPUs (Intel Xeon).", "r²SCAN single point (12 atoms, 512 k-points): 71 s on 4 vCPUs (Intel Xeon).", "Together these used 16 vCPU-minutes."]}}